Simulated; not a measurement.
{"formula": "DyBi2O4I", "space_group": "P4/mmm", "property": "elastic stiffness", "method": {"name": "r²SCAN, from the stresses under strains of about 1% with the atoms relaxed, at 0 K", "program": "our DFT code", "known_error": "In our tests of r²SCAN on semiconductors and insulators without moments, the bulk modulus was typically 6% from the measured one (167 crystals), and the shear modulus 4%, mostly too high (57)."}, "notes": ["The constants are the independent ones, in Voigt's notation, with x along a and y in the plane of a and b.", "The first three moduli are a polycrystal's, as Hill's means of Reuss's and Voigt's bounds, and they give the sound speeds and the Debye temperature. The hydrostatic bulk modulus is a single crystal's, in the limit of zero pressure. The minimum conductivity is Cahill's estimate of what vibrations alone would carry in the same solid fully disordered, at high temperature, and isn't the crystal's.", "An elastically stable crystal can still have unstable vibrations.", "With 4f held in the core, any softening from those electrons' order or their response to a strain is left out. In our tests on 19 such crystals of trivalent lanthanides, eight of them elements, the bulk modulus was typically 4% from the measured one.", "The values leave out spin–orbit coupling.", "The remaining notes are on the crystal's structure and ground state.", "Dy is calculated as trivalent, with its 4f electrons held in the core, so their moment and levels are left out. Its PAW file is pslibrary's, regenerated with an added f projector that was set by agreement with VASP.", "The gap in r²SCAN is typically 20 to 30% too narrow, by our tests.", "With spin–orbit coupling a gap in r²SCAN is usually too narrow, so it needn't be nearer the real one than the gap without.", "The ground state's values with spin–orbit coupling are our DFT code's without it, plus the changes that VASP finds in r²SCAN, since our DFT code can't add it with our PAW files that hold 4f electrons in the core."], "caution": "The crystal's structure or ground state is in some doubt; see the notes after the results.", "structure": {"cell": {"a": 3.907, "c": 9.677}, "sites": [["Dy", "1a", 0, 0, 0], ["Bi", "2h", 0.5, 0.5, 0.2543], ["O", "4i", 0, 0.5, 0.1414], ["I", "1b", 0, 0, 0.5]], "relaxed_in": "r²SCAN", "starting_structure": "a measured one from the Crystallography Open Database"}, "values": {"bulk_modulus_GPa": 73.6, "shear_modulus_GPa": 42.0, "young_modulus_GPa": 106, "poisson_ratio": 0.26, "elastically_stable": true, "elastic_constants_GPa": {"C11": 169, "C12": 83.7, "C13": 33.6, "C33": 84.9, "C44": 28.2, "C66": 82.5}, "density_g_per_cm3": 8.67, "hydrostatic_bulk_modulus_GPa": 66.7, "bulk_modulus_bounds_GPa": [66.7, 80.6], "shear_modulus_bounds_GPa": [38.0, 46.0], "universal_anisotropy_index": 1.3, "bulk_over_shear_modulus": 1.75, "young_moduli_along_x_y_z_GPa": [124, 124, 76.0], "linear_compressibilities_along_x_y_z_per_TPa": [2.67, 2.67, 9.67], "longitudinal_sound_speed_km_per_s": 3.87, "transverse_sound_speed_km_per_s": 2.2, "mean_sound_speed_km_per_s": 2.45, "debye_temperature_K": 276, "minimum_lattice_thermal_conductivity_W_per_m_K": 0.66}, "ground_state": {"method": "r²SCAN", "program": "our DFT code", "energy_above_hull_meV_per_atom": 0, "magnetic_order_without_4f_moments": "none"}, "notes_on_the_results": {"notes": ["The remaining notes are on the crystal's structure and ground state.", "The ground state's band edges weren't searched for again with spin–orbit coupling, so its gap with that may be too wide."]}, "run_times": {"this_property": ["Our DFT code, r²SCAN relaxation in a fixed cell for the elastic constants, 2 runs (8 atoms, 128 k-points, 5 steps): 11 s each on 16 vCPUs (AMD EPYC).", "Our DFT code, r²SCAN relaxation in a fixed cell for the elastic constants, 3 runs (8 atoms, 128 k-points): from 11 s (1 step) to 23 s (4 steps) on 4 vCPUs (AMD EPYC), summing to 55 s.", "Together these used 9.5 vCPU-minutes."]}}